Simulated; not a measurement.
{"formula": "Na4PoS", "space_group": "I4_1/amd", "property": "refractive index and optical absorption", "method": {"name": "r²SCAN+rVV10 by independent particles, moved to HSE06's gap, without excitons, local fields, phonons or spin–orbit coupling", "program": "dft", "known_error": "In our tests on 54 crystals with direct gaps over 1.2 eV, it missed the refractive index measured below the gap by 3% on average, while Abbe numbers were about a quarter too high, and absorption near the edge was often only half the measured."}, "notes": ["If p, d or f levels of Po form a band edge, spin–orbit coupling mixes them, which can shrink the spread between polarisations.", "The onsets share the error of HSE06's gap. We have no test against measurement on compounds of Po or At, and in our tests on 56 of Tl, Pb or Bi, HSE06 without spin–orbit coupling missed the measured gap by 0.5 eV on average, and was usually too wide.", "The remaining notes are on the crystal's structure and ground state.", "Nearly all the compounds of Po from which the hull is built are copies of like elements' compounds, so a missing competing phase is likelier than usual.", "Without spin–orbit coupling, the gap in r²SCAN+rVV10 of a compound of Pb, Bi or Po can be far wider than the real one, as it is in PbTe and Bi₂Te₃.", "With spin–orbit coupling a gap in r²SCAN+rVV10 is usually too narrow, so it needn't be nearer the real one than the gap without."], "caution": "Some of these results are doubtful; see the notes after them.", "values": {"refractive_index_at_long_wavelengths": 2.05, "electronic_permittivity": 4.19, "refractive_index_at_589_nm": 2.22, "refractive_index_at_589_nm_by_polarisation": {"across c": 2.21, "along c": 2.23}, "birefringence_at_long_wavelengths": 0.0, "birefringence_at_589_nm": 0.026, "abbe_number": null, "onset_of_direct_absorption_at_1_per_μm_eV": 2.45, "onset_above_band_gap_eV": 0.1, "onset_of_direct_absorption_at_10_per_μm_eV": 3.4, "direct_absorption_at_589_nm_per_μm": 0, "efficiency_of_an_ideal_solar_cell_0.5_μm_thick_by_direct_absorption_percent": 13.2}, "structure": {"origin_choice": 2, "cell": {"a": 7.004, "c": 13.665}, "sites": [["Na", "16f", 0.2792, 0, 0], ["Po", "4a", 0, 0.75, 0.125], ["S", "4b", 0, 0.25, 0.375]], "relaxed_in": "r²SCAN+rVV10", "starting_structure": "a guess, made by putting other elements into another crystal's structure, with its cell estimated from like compounds, by learned potentials and a fit to DFT's volumes"}, "ground_state": {"method": "r²SCAN+rVV10", "program": "dft", "energy_above_hull_meV_per_atom": 35, "magnetic_order": "none"}, "notes_on_the_results": {"notes": ["Every transition is moved up by 0.28 eV, which makes the least direct gap 2.35 eV, as in HSE06. That is also its band gap.", "The transition across r²SCAN+rVV10's least direct gap, at Γ, is allowed: its Kane energy 2|p|²/m is 2.31 eV, as a mean over polarisations (0.00 across c and 6.9 along c).", "Some polarisation reaches 1 per μm at 2.36 eV, and at 2.58 eV all of them do, a spread of 0.21 eV. By axis, it is first reached at 2.58 eV across c and 2.36 eV along c.", "Up to 9 eV, the mean ε₂, smoothed by 0.1 eV, has peaks of 6.7 at 4.9 eV and 6.0 at 6.4 eV.", "The mean index rises by 0.2130 from 656 to 486 nm, for an Abbe number of 5.7, which doesn't count, since the crystal absorbs at or near those wavelengths.", "Sunlight (AM1.5G) offers 8.2 mA/cm² above the band gap of 2.35 eV, of which a film 500 nm thick on a mirror, with no reflection at its front, absorbs 7.0. With only the radiative loss of a perfect absorber with that gap, a film's efficiency would be 13.2%.", "Spin–orbit coupling, which is left out, narrows the least direct gap by 0.49 eV, and may move the onsets by as much. The absorption at 589 nm could then be much stronger. A solar cell's efficiency could be far from this one."]}, "run_times": {"this_property": ["HSE06 single point with band energies (12 atoms, 32 k-points, bands at 2 k-points): 15 s on 16 vCPUs (AMD EPYC).", "r²SCAN+rVV10 single point with independent-particle optics, 2 runs (12 atoms, 75 k-points): 37 s (1 k-point for the optics, 23 empty bands) and 4.1 min (60 empty bands, k·p interpolation between the k-points) on 4 vCPUs (Intel Xeon).", "Together these used 23 vCPU-minutes."]}}